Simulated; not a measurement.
{"formula": "Sc2TiO5", "space_group": "Cmcm", "property": "lattice thermal conductivity", "of": {"temperature_K": 300}, "method": {"name": "the phonons' Boltzmann equation with three-phonon, four-phonon and isotope scattering, and wave-like tunnelling between branches, on forces from r²SCAN", "program": "The DFT code, phono3py 4.13 and FourPhonon 1.3, with our own scripts for the force constants", "known_error": "In our test of r²SCAN near 300 K on 44 crystals that are bonded in three dimensions, it lay typically 13% above single crystals' measured values and 50% above polycrystals', and one in ten was off by a factor of 2."}, "notes": ["The crystal is taken as perfectly ordered, and any mixing of its elements on one kind of site, as in a solid solution, would usually lower the conductivity, and greatly if their masses differ widely.", "The conductivity is a mean over directions, for the perfect lattice as it is at 0 K, whether or not that survives to this temperature.", "The force constants were fitted to the forces in 86 randomly displaced supercells, with Born charges found by perturbation theory with r²SCAN.", "The strongest bonds set the cubic forces' share, which says little of a loosely held atom.", "The carriers' medians are weighted by the heat that each mode carries, and that of the free path needn't be the product of the other two. These medians follow whichever modes still carry the heat, so more scattering can raise them.", "Branches are counted from the lowest at each wavevector.", "The phonons' mesh has 550 wavevectors, and a listed mode's share of the heat is that of all its equivalent wavevectors together. The modes nearest Γ also stand for the longer waves that the mesh misses, so their shares, and those of the lowest frequencies, depend on the mesh.", "Tunnelling between branches is in the conductivity, and is left out of the shares of the heat and of the medians.", "The grains' walls are taken to scatter every phonon. The values by axis within one grain have the bulk crystal's tunnelling.", "An element's sites are numbered in the order in which the structure lists them.", "Wavevectors q are in the reciprocal axes of the conventional cell. After ≡ comes the shortest equivalent one.", "The remaining notes are on the crystal's structure and ground state.", "In a wide-gap oxide of Ti, V, Nb, Ta, Mo or W, the gap in r²SCAN is typically 0 to 15% below the measured edge of absorption, by our tests."], "caution": "The crystal's structure or ground state is in some doubt; see the notes after the results.", "structure": {"cell": {"a": 3.872, "b": 10.256, "c": 10.063}, "sites": [["Sc", "8f", 0, 0.142, 0.0649], ["Ti", "4c", 0, 0.8222, 0.25], ["O", "4c", 0, 0.2634, 0.25], ["O", "8f", 0, 0.0488, 0.6205], ["O", "8f", 0, 0.2993, 0.5838]], "relaxed_in": "r²SCAN", "starting_structure": "a calculated one from the Open Quantum Materials Database"}, "values": {"conductivity_W_per_m_K": 9.0, "conductivity_by_axis_W_per_m_K": {"a": 9.3, "b": 8.1, "c": 9.6}, "isotopically_pure_conductivity_W_per_m_K": 9.0, "conductivity_in_100_nm_grains_W_per_m_K": 6.0, "conductivity_by_axis_within_one_100_nm_grain_W_per_m_K": {"a": 6.7, "b": 5.2, "c": 6.1}, "frequency_below_which_heat_is_carried_in_100_nm_grains_cm-1": {"50%": 116, "90%": 323}, "percent_of_heat_by_the_lowest_three_branches_in_100_nm_grains": 55, "lattice_thermal_diffusivity_mm2_per_s": 3.6, "isochoric_heat_capacity_MJ_per_m3_K": 2.48, "heat_carriers": {"median_free_path_nm": 40, "median_speed_km_per_s": 4.2, "median_lifetime_ps": 7.2, "percent_of_heat_capacity_that_carries_half_the_heat": 0.75}, "frequency_below_which_heat_is_carried_cm-1": {"50%": 83, "90%": 280}, "percent_of_heat_by_frequency_cm-1": {"0 to 50": 27, "50 to 100": 32, "100 to 150": 17, "150 to 200": 6, "200 to 250": 5, "250 to 300": 4, "300 to 350": 3, "350 to 400": 2, "over 400": 4}, "percent_of_heat_by_branch": {"1": 26, "2": 29, "3": 14, "4": 5, "5": 3, "6": 1, "7 to 48": 22}, "modes_that_carry_the_most_heat": [{"branch": 2, "at": "q = (0, 0, 1/5)", "equivalent_wavevectors": 2, "frequency_cm-1": 33, "speed_km_per_s": 4.8, "lifetime_ps": 100, "percent_of_heat": 3.8}, {"branch": 2, "at": "q = (1/11, 0, 0)", "equivalent_wavevectors": 2, "frequency_cm-1": 39, "speed_km_per_s": 4.8, "lifetime_ps": 84, "percent_of_heat": 3.8}, {"branch": 1, "at": "q = (0, 1/5, 1/5)", "equivalent_wavevectors": 4, "frequency_cm-1": 38, "speed_km_per_s": 4.4, "lifetime_ps": 66, "percent_of_heat": 3.5}, {"branch": 2, "at": "q = (0, 1/5, 1/5)", "equivalent_wavevectors": 4, "frequency_cm-1": 48, "speed_km_per_s": 5.1, "lifetime_ps": 46, "percent_of_heat": 3.2}, {"branch": 3, "at": "q = (0, 1/5, 0)", "equivalent_wavevectors": 2, "frequency_cm-1": 59, "speed_km_per_s": 8.9, "lifetime_ps": 25, "percent_of_heat": 3.1}, {"branch": 2, "at": "q = (1/11, 1/5, 1/5)", "equivalent_wavevectors": 8, "frequency_cm-1": 57, "speed_km_per_s": 4.7, "lifetime_ps": 22, "percent_of_heat": 2.5}, {"branch": 1, "at": "q = (0, 1/5, 0)", "equivalent_wavevectors": 2, "frequency_cm-1": 19, "speed_km_per_s": 2.8, "lifetime_ps": 190, "percent_of_heat": 2.3}, {"branch": 1, "at": "q = (1/11, 0, 0)", "equivalent_wavevectors": 2, "frequency_cm-1": 22, "speed_km_per_s": 3.2, "lifetime_ps": 91, "percent_of_heat": 1.8}], "heat_capacity_weighted_anharmonic_linewidth_percent_of_frequency": 2.5, "cubic_forces_at_classical_thermal_displacements_percent_of_harmonic": 14, "four_phonon_percent_of_heat_carrying_phonons_scattering": 8, "tunnelling_percent_of_conductivity": 8}, "ground_state": {"method": "r²SCAN", "program": "dft", "energy_above_hull_meV_per_atom": 7, "magnetic_order": "none"}, "notes_on_the_results": {"notes": ["The conductivity would be 9% higher without four-phonon scattering, and 1% lower in the relaxation-time approximation.", "Our own correction for the longest sound waves, which phono3py's mesh samples poorly, gives 14% of the conductivity.", "Tunnelling isn't calculated again for the mean values without four-phonon scattering, with one isotope of each element and in grains, but is held at 0.68 W/(m K).", "By the fitted force constants, the lowest optical mode at Γ is 106 cm⁻¹, moving the atoms mostly along a, with 75% of its kinetic energy on Ti and 22% on O (20% on O2); and the lowest mode of the waves that double the cell, at the zone-boundary point q = (1, 0, 0) ≡ (0, 1, 0), is 65 cm⁻¹, moving the atoms mostly along a, with 41% of its kinetic energy on Sc, 30% on O (15% on O3) and 29% on Ti.", "A separate calculation of its harmonic spectrum, by frozen waves, found no imaginary mode at its own wavevectors.", "The remaining notes are on the crystal's structure and ground state.", "The crystal lies 7 meV per atom above another structure of this formula, one from the Materials Project in space group Cmc2_1."]}, "run_times": {"this_property": ["Drawing of randomly displaced supercells: 2 s on 4 vCPUs (AMD EPYC).", "r²SCAN single point, 84 runs: from 8 s (64 atoms, 8 k-points) to 23 s (80 atoms, 8 k-points) on 16 vCPUs (AMD EPYC), summing to 21 min.", "r²SCAN single point, 6 runs (48 atoms): from 15 s (8 k-points) to 19 s (2×2×2 k-mesh) on 4 vCPUs (AMD EPYC), summing to 1.8 min.", "r²SCAN DFPT permittivity and Born charges with their ground state (16 atoms, 48 k-points, further k-points of its own for the field's response): 13 s on 16 vCPUs (AMD EPYC).", "phono3py and FourPhonon, phonon Boltzmann transport with three-phonon scattering and randomly sampled four-phonon processes, after a fit of force constants to given forces (16 atoms, 550 three-phonon q-points): 4.1 min on 16 vCPUs (Intel Xeon).", "Together these used 6.8 vCPU-hours."]}}